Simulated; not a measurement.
{"molecule": "GeH3", "what": "The cross section and rate for the ionisation of germyl radical by electrons, with its polarisability, in the gas", "formula": "H3Ge", "about": "Each species is calculated as one molecule in vacuum, in its lowest form found. Molecules are chosen to fill series, and some have never been made.", "series": ["The ions of MH3, in the gas", "The ions of GeH2X, in the gas", "The ions of GeX3, in the gas", "The ions of GeHₙ, in the gas", "The ions of GeH₃₋ₙMeₙ, in the gas", "The ions of GeH₃₋ₙEtₙ, in the gas", "The ions of GeH₃₋ₙ(vinyl)ₙ, in the gas", "The ions of GeH₃₋ₙ(SiH3)ₙ, in the gas", "The ions of GeH₃₋ₙFₙ, in the gas", "The ions of GeH₃₋ₙClₙ, in the gas", "The ions of GeH₃₋ₙBrₙ, in the gas", "The ions of GeH₃₋ₙIₙ, in the gas", "The ions of GeH₃₋ₙ(NH2)ₙ, in the gas", "The ions of GeH₃₋ₙ(NMe2)ₙ, in the gas", "The ions of GeH₃₋ₙ(OH)ₙ, in the gas", "The ions of GeH₃₋ₙ(OMe)ₙ, in the gas"], "method": {"structure": "The lowest form found of the neutral, a doublet, from starts that the learned potential OrbMol-v2 proposed. It was relaxed in ωB97X-D3(BJ), in PySCF.", "cross_section": "The binary-encounter-Bethe (BEB) model of Kim and Rudd (Phys. Rev. A 50, 3954), a formula with no fitted constant, on the binding and kinetic energies of Hartree–Fock orbitals from PySCF 2.15.1. Those are in def2-TZVP. The level with the largest share (96%) of the orbital that ωB97X-D3(BJ)'s ion lacks is moved to ωB97M-V's vertical ionisation energy, as is any that lies above that, and the others keep Hartree–Fock's energies, which are often too deep. The rates depend strongly on those levels, so they're rougher than the peak. It's the total over all the ions that a collision gives, but leaves out excitation followed by autoionisation. Orbitals of like energies are listed together. Atoms beyond Ne have that basis uncontracted, and SBKJC core potentials, after Huo and Kim (Chem. Phys. Lett. 319, 576). Ionisation from those cores is left out.", "on_G₀W₀'s_levels": "The same sum, on ωB97X-D3(BJ)'s orbitals in that basis, with their binding energies from PySCF's G₀W₀ (density-fitted, by analytic continuation), and with no level moved. Each estimates a band of the photoelectron spectrum, without spin–orbit coupling, though beyond about 20 eV a real band often breaks up into satellites. Levels that DFT puts deeper than 40 eV only keep DFT's energies, and are marked so. A level's make-up is Löwdin's, in the free atoms' orbitals. Each spin has levels of its own, which only roughly stand for the ion's multiplets.", "dipole_and_polarisability": "ωB97M-V without its VV10 term, in PySCF, with all electrons in x2c-TZVPPall and diffuse functions. The polarisability is the electronic part alone, from the dipole in small static fields."}, "checks_against_measurements": ["On 13 measured peak cross sections of main-group molecules (etchants, CO2 and halides of Si, Ga, Ge and Sn), BEB on Hartree–Fock's levels is off by a mean of 1.54 Å² (20.6%), and it misses the limits that were set beforehand (20% in values, 50% in their differences, and 85% of those with the right sign). Its mean signed error is -9.8%, and its largest is 3.71 Å². Its differences between related molecules are 38% off, and 10 of the 11 that are clearly not zero have the right sign. On those 13, BEB on G₀W₀'s levels is off by 22.7%, and misses the limits too. On 7 more (alcohols, oxides of nitrogen and C2H2), which are too few to judge, the two are off by 12.5% and 20.6%, or 16.1% and 19.5% with a rough value for SiMe4.", "The rates, and the cross sections away from the peak, aren't checked.", "On 240 measured photoelectron bands up to 20 eV, of 50 small closed-shell molecules with no metal (matched in order), G₀W₀ is off by a mean of 0.24 eV (1.6%) and at most 1.0 eV, which passes the limit of 3% that was set beforehand. On 58 measured first bands of closed shells, many with heavy atoms, G₀W₀ is off by a mean of 0.15 eV (1.3%) and at most 0.5 eV, which passes the limit of 3% that was set beforehand. Radicals' aren't checked.", "On 16 measured polarisabilities (of hydrides, halides, three metallocenes and OsO4), ωB97M-V is off by a mean of 0.31 Å³ (3.6%), which passes the limit of 6% that was set beforehand, as do its trends. It had no case like this one, so this counts as unchecked."], "vertical_ionisation_energy_eV": {"ωB97M-V": 8.66, "PBE0-D3(BJ)": 8.78, "r²SCAN-D4": 8.92, "B2GP-PLYP-D3(BJ)": 8.69, "CCSD(T)": 8.72}, "Hartree–Fock_orbitals_[binding_eV,kinetic_eV,electrons]": [[9.0, 11.3, 1, "moved to the ionisation energy"], [12.7, 13.6, 2], [13.0, 13.6, 2], [19.0, 9.2, 1], [20.4, 8.7, 1]], "BEB_cross_section_Å²": {"10 eV": 0.214, "12 eV": 0.517, "15 eV": 1.31, "20 eV": 2.61, "30 eV": 4.21, "50 eV": 5.05, "70 eV": 4.96, "100 eV": 4.52, "200 eV": 3.26, "500 eV": 1.77, "1000 eV": 1.04}, "its_peak": {"eV": 55, "Å²": 5.07}, "BEB_rate_coefficient_for_Maxwellian_electrons_m³_per_s": {"kT = 2 eV": {"value": 2.8e-16, "with_the_methods'_highest_and_lowest_ionisation_energies": [2.4e-16, 2.8e-16]}, "kT = 3 eV": {"value": 1.8e-15, "with_the_methods'_highest_and_lowest_ionisation_energies": [1.7e-15, 1.8e-15]}, "kT = 5 eV": {"value": 1e-14, "with_the_methods'_highest_and_lowest_ionisation_energies": [9.5e-15, 1e-14]}, "kT = 10 eV": {"value": 4.4e-14, "with_the_methods'_highest_and_lowest_ionisation_energies": [4.3e-14, 4.4e-14]}}, "on_G₀W₀'s_levels": {"G₀W₀_levels_[binding_eV,kinetic_eV,electrons,make-up]": [[8.8, 11.4, 1, "81% Ge 4p"], [12.4, 13.7, 2, "58% H 1s, 39% Ge 4p"], [12.8, 13.8, 2, "58% H 1s, 39% Ge 4p"], [18.0, 9.1, 1, "55% Ge 4s, 43% H 1s"], [18.7, 8.8, 1, "59% Ge 4s, 40% H 1s"]], "BEB_cross_section_Å²": {"10 eV": 0.186, "12 eV": 0.48, "15 eV": 1.36, "20 eV": 2.73, "30 eV": 4.41, "50 eV": 5.25, "70 eV": 5.14, "100 eV": 4.67, "200 eV": 3.36, "500 eV": 1.82, "1000 eV": 1.07}, "its_peak": {"eV": 54, "Å²": 5.26}, "BEB_rate_coefficient_for_Maxwellian_electrons_m³_per_s": {"kT = 2 eV": 2.7e-16, "kT = 3 eV": 1.8e-15, "kT = 5 eV": 1e-14, "kT = 10 eV": 4.6e-14}, "agreement": "Its first level, at 8.79 eV, is 1% above ωB97M-V's vertical ionisation energy. Its peak is 4% above that on Hartree–Fock's levels, and its rate at kT = 3 eV is within 1% of theirs."}, "in_ωB97M-V": {"dipole_moment_D": 0.09, "mean_polarisability_Å³": 5.57}, "atoms_in_ωB97X-D3(BJ)_Å": "Ge 0.000 0.000 0.000; H -1.115 -0.762 -0.733; H 1.320 -0.073 -0.783; H -0.408 1.460 0.253", "run_times": ["ωB97X-D3(BJ) relaxations of a neutral species, with its vibrations, and its single points in four functionals and with spin–orbit coupling, and its ions at that structure, its Hartree–Fock orbitals and its dipole in small fields, in PySCF (4 atoms): 92 s on 4 vCPUs (AMD EPYC).", "ωB97X-D3(BJ) single points of a neutral and its cation, with the neutral's Hartree–Fock orbitals and G0W0 levels, in PySCF (4 atoms): 13 s on 4 vCPUs (Intel Xeon)."]}